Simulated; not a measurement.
{"formula": "Hg2BeTe3", "space_group": "Cmc2_1", "property": "Seebeck coefficient against doping and temperature", "of": {"carriers": "electrons"}, "method": {"name": "Boltzmann equation at a constant relaxation time, on HSE06's bands with spin–orbit coupling, as our own script fitted them to its levels and r²SCAN's", "program": "The DFT code and BoltzTraP2 26.3.1", "known_error": "In our tests on 16 doped crystals with gaps under 1 eV in r²SCAN, it missed 66 measured coefficients by 20 μV/K in the median, and nine in ten by under 70."}, "notes": ["BoltzTraP2 interpolated the bands from 120 k-points that symmetry leaves distinct, and misses further points near the edges by about 1 meV.", "Each mass is that of one parabolic band with as many electrons and the same conductivity or Seebeck coefficient.", "The values without an axis are for grains of all orientations side by side.", "While one sign of carrier conducts, the coefficient depends on how the relaxation time changes with energy, and not on its length. The second set of values has scattering in proportion to the density of states, which in doped crystals missed measurements by more, nearly always falling short, and sometimes had the wrong sign.", "Doping only moves the Fermi level in the static crystal's bands, which is crude at 10²¹ per cm³. Phonon drag and polarons are left out, and whether the crystal can be so doped or so heated isn't calculated.", "The remaining notes are on the crystal's structure and ground state.", "Without spin–orbit coupling, a narrow gap in r²SCAN+rVV10 of a compound of Sb, Te, Hg or Tl can be too wide as well as too narrow.", "With spin–orbit coupling a gap in r²SCAN+rVV10 is usually too narrow, so it needn't be nearer the real one than the gap without."], "caution": "Some of these results are doubtful; see the notes after them.", "values": {"net_doping_per_cm3": [1e+18, 1e+19, 1e+20, 1e+21], "seebeck_coefficient_microvolt_per_K": {"300 K": [-189, -63, -45, null], "600 K": [-287, -133, -87, null], "900 K": [-375, -209, -131, null]}, "seebeck_coefficient_with_scattering_by_density_of_states_microvolt_per_K": {"300 K": [-137, -24, -9, null], "600 K": [-216, -54, 6, null], "900 K": [-274, -96, 8, null]}, "seebeck_coefficient_by_axis_microvolt_per_K": {"a": {"300 K": [-189, -64, -47, null], "600 K": [-291, -141, -92, null], "900 K": [-386, -222, -137, null]}, "b": {"300 K": [-190, -65, -48, null], "600 K": [-292, -143, -93, null], "900 K": [-389, -225, -141, null]}, "c": {"300 K": [-188, -60, -33, null], "600 K": [-278, -113, -64, null], "900 K": [-347, -174, -99, null]}}, "conductivity_over_relaxation_time_1e18_per_ohm_m_s": {"300 K": [0.29, 2.3, 13, null], "600 K": [0.25, 2.1, 13, null], "900 K": [0.2, 1.8, 12, null]}, "conductivity_over_relaxation_time_by_axis_1e18_per_ohm_m_s": {"a": {"300 K": [0.28, 2.3, 16, null], "600 K": [0.25, 2.1, 15, null], "900 K": [0.21, 1.9, 14, null]}, "b": {"300 K": [0.29, 2.4, 17, null], "600 K": [0.25, 2.2, 16, null], "900 K": [0.22, 2.0, 15, null]}, "c": {"300 K": [0.29, 2.4, 7.4, null], "600 K": [0.25, 2.0, 7.3, null], "900 K": [0.19, 1.6, 6.9, null]}}, "undoped_seebeck_coefficient_microvolt_per_K": {"600 K": -514, "900 K": -351}, "undoped_seebeck_coefficient_with_scattering_by_density_of_states_microvolt_per_K": {"600 K": -780, "900 K": -525}, "undoped_seebeck_coefficient_by_axis_microvolt_per_K": {"a": {"600 K": -400, "900 K": -310}, "b": {"600 K": -516, "900 K": -369}, "c": {"600 K": -643, "900 K": -380}}, "undoped_conductivity_over_relaxation_time_1e18_per_ohm_m_s": {"600 K": 0.00024, "900 K": 0.0094}, "undoped_conductivity_over_relaxation_time_by_axis_1e18_per_ohm_m_s": {"a": {"600 K": 0.00026, "900 K": 0.01}, "b": {"600 K": 0.00025, "900 K": 0.0099}, "c": {"600 K": 0.00022, "900 K": 0.0083}}, "undoped_carriers_of_each_sign_per_cm3": {"600 K": 760000000000000.0, "900 K": 3.6e+16}, "fermi_level_above_the_conduction_band_bottom_eV": {"300 K": [0.02, 0.16, 0.42, null], "600 K": [-0.03, 0.14, 0.4, null], "900 K": [-0.12, 0.09, 0.36, null]}, "conductivity_mass_in_electron_masses": {"300 K": [0.098, 0.12, 0.21, null], "600 K": [0.11, 0.13, 0.22, null], "900 K": [0.14, 0.16, 0.24, null]}, "seebeck_mass_in_electron_masses": {"300 K": [0.087, 0.099, 0.32, null], "600 K": [0.099, 0.12, 0.33, null], "900 K": [0.13, 0.16, 0.36, null]}, "highest_power_factor_over_relaxation_time_1e10_W_per_m_K2_s": {"300 K": 2.7, "600 K": 12, "900 K": 29}, "doping_at_that_power_factor_per_cm3": {"300 K": 9e+19, "600 K": 2e+20, "900 K": 3e+20}, "seebeck_coefficient_at_that_power_factor_microvolt_per_K": {"300 K": -46, "600 K": -75, "900 K": -111}, "with_a_coefficient_of_at_least_100_microvolt_per_K": {"highest_power_factor_over_relaxation_time_1e10_W_per_m_K2_s": {"300 K": 1.1, "600 K": 6.6}, "doping_at_that_power_factor_per_cm3": {"300 K": 2e+18, "600 K": 4e+19}, "seebeck_coefficient_at_that_power_factor_microvolt_per_K": {"300 K": -132, "600 K": -100}}, "gap_of_these_bands_eV": 0.93}, "structure": {"cell": {"a": 13.102, "b": 7.596, "c": 7.195}, "sites": [["Hg", "8b", 0.1584, 0.1696, 0], ["Be", "4a", 0, 0.3459, 0.494], ["Te", "4a", 0, 0.3686, 0.8377], ["Te", "8b", 0.1506, 0.1866, 0.391]], "relaxed_in": "r²SCAN+rVV10", "starting_structure": "a calculated one from the Open Quantum Materials Database"}, "ground_state": {"method": "r²SCAN+rVV10", "program": "dft", "energy_above_hull_meV_per_atom": 13, "magnetic_order": "none"}, "notes_on_the_results": {"notes": ["The bands are r²SCAN's, corrected by a fit to HSE06's own levels at 38 k-points. Near the edges the fit misses a point that is left out of it by about 2 meV, on average.", "The bands have a gap of 0.93 eV, against a gap of 0.59 eV in r²SCAN with spin–orbit coupling.", "Within 0.3 eV of their bottom, the conduction bands have minima at Γ (one valley) and at Γ (one valley, 0.29 eV higher).", "The undoped values hang on the gap, and the coefficient above all on the assumption that electrons and holes have the same relaxation time. At 600 and 900 K they hold only for a perfect crystal, since a real one's defects can outnumber so few carriers. At 300 K the gap is too wide for the sums to give them.", "A null Seebeck coefficient at one doping is where the Fermi level would lie over 0.5 eV beyond the gap, which wasn't calculated.", "The highest power factor is sought among the dopings of 10¹⁷ to 10²¹ per cm³ that give the coefficient the carriers' own sign, and leave the Fermi level within 0.5 eV of the gap. At 600 and 900 K it is still rising at one of those limits. At 300 and 600 K its coefficient is under 100 μV/K in size, so the carriers' own conduction of heat would leave a poor thermoelectric."]}, "run_times": {"this_property": ["r²SCAN single point, 2 runs (12 atoms): 13 s (36 k-points) and 36 s (120 k-points) on 4 vCPUs (AMD EPYC).", "r²SCAN single point with band energies (12 atoms, 72 k-points, bands at 76 k-points): 22 s on 16 vCPUs (Intel Xeon).", "r²SCAN single point with band energies (12 atoms, 72 k-points, bands at 4 k-points): 22 s on 4 vCPUs (AMD EPYC).", "r²SCAN+SOC single point with band energies, 5 runs (12 atoms, 60 k-points): from 24 s (bands at 8 k-points) to 61 s (bands at 62 k-points) on 16 vCPUs (AMD EPYC), summing to 3.2 min.", "Gaussian-process model of a hybrid's correction to the bands, 3 runs: 1 to 2 s each on 4 vCPUs (AMD EPYC), summing to 5 s.", "HSE06+SOC single point with band energies, 5 runs (12 atoms, 3×3×3 k-mesh, bands at 6 k-points, light settings): 2.2 to 2.5 min each on 32 vCPUs (AMD EPYC), summing to 12 min.", "BoltzTraP2, band interpolation and Boltzmann transport (12 atoms, 14 bands, 120 irreducible k-points): 10 s on 4 vCPUs (AMD EPYC).", "BoltzTraP2, band interpolation and search for valleys (12 atoms, 14 bands, 120 irreducible k-points): 9 s on 4 vCPUs (AMD EPYC).", "Together these used 7.3 vCPU-hours."]}}